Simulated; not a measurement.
{"formula": "KBeInI4", "space_group": "P2_1/m", "property": "orbital make-up of the electronic states", "method": {"name": "r²SCAN+rVV10, with Löwdin's projections of the states", "program": "our DFT code", "known_error": "In our tests on 61 crystals, our DFT code and VASP agreed within 0.05 eV on a centre and 1 point on a share nine times in ten, but another choice of orbitals often changes a share by 10 to 60% of itself, and typically moves a centre by 0.1 eV, or by 0.3 for an early metal's d and 0.7 for a metal's p."}, "notes": ["Our DFT code projects the states on free atoms' orbitals, made orthogonal by Löwdin's method, and our own script averages over energy, so counts and shares are approximate.", "A shell's centre is the mean energy of the middle 80% of its filled states, over all its element's atoms, and its marks are the means around their 10% and 90% points. Its count includes its share of the bonds, so a formally empty shell has one too.", "Energies are from the valence-band top, and states are counted down to −17 eV. A shell may have gaps between its marks, so its centre is a mean and needn't be a level. Weight in a distant band can pull a mark far out, and the centre too.", "The shares of the highest filled and the lowest empty state are means over any states that are degenerate with them. Those within 0.3 eV can differ, since a flatter band nearby can outweigh that state.", "The rest of the states lies in shells that aren't named, such as most elements' outer s, or in no orbital, as between the atoms. Most metals' empty p shells aren't projected on, so their neighbours' counts and shares take in part of that weight.", "These states are calculated without spin–orbit coupling, which would split I 5p and In 5p.", "The remaining notes are on the crystal's structure and ground state.", "The gap of a halide in r²SCAN+rVV10 is typically 25 to 35% too narrow, by our tests.", "With spin–orbit coupling a gap in r²SCAN+rVV10 is usually too narrow, so it needn't be nearer the real one than the gap without."], "structure": {"cell": {"a": 7.267, "b": 7.714, "c": 9.753, "beta": 109.48}, "sites": [["K", "2e", 0.1969, 0.25, 0.0366], ["Be", "2e", 0.7993, 0.25, 0.2173], ["In", "2e", 0.2833, 0.25, 0.5836], ["I", "2e", 0.5818, 0.25, 0.3561], ["I", "2e", 0.6381, 0.25, 0.9548], ["I", "4f", -0.0148, 0.5012, 0.7168]], "relaxed_in": "r²SCAN+rVV10", "starting_structure": "a calculated one from the Alexandria database"}, "values": {"filled_shells": {"K 3p": {"electrons_per_atom": 6.0, "centre_eV": -13.16, "lower_mark_eV": -13.2, "upper_mark_eV": -13.0}, "In 5s": {"electrons_per_atom": 2.0, "centre_eV": -2.46, "lower_mark_eV": -4.3, "upper_mark_eV": -0.2}, "In 5p": {"electrons_per_atom": 0.9, "centre_eV": null, "lower_mark_eV": null, "upper_mark_eV": -0.9}, "I 5p": {"electrons_per_atom": 5.3, "centre_eV": -1.63, "lower_mark_eV": -3.5, "upper_mark_eV": -0.5}}, "shares_within_0.3_eV_of_the_valence_band_top_percent": {"I 5p": 66, "In 5s": 29, "In 5p": 1, "the rest": 3}, "shares_within_0.3_eV_of_the_conduction_band_bottom_percent": {"In 5p": 66, "I 5p": 6, "the rest": 27}, "shares_of_the_highest_filled_state_percent": {"I 5p": 63, "In 5s": 32, "In 5p": 1, "the rest": 3}, "shares_of_the_lowest_empty_state_percent": {"In 5p": 67, "I 5p": 5, "In 5s": 1, "the rest": 27}}, "ground_state": {"method": "r²SCAN+rVV10", "program": "our DFT code", "energy_above_hull_meV_per_atom": 10, "magnetic_order": "none"}, "notes_on_the_results": {"notes": ["Part of In 5p lies far down, among the s bands, which pull its lower mark down to −12.0 eV, and can pull its centre too, which comes out at −3.26 eV, so neither is given as a value.", "The highest energy at which K 3p holds most of the states is −13.09 eV, and the next band begins 0.50 eV above that."]}, "run_times": {"this_property": ["Our DFT code, r²SCAN+rVV10 single point with density of states (14 atoms, 48 k-points, 336-point k-mesh for the density of states): 74 s on 16 vCPUs (Intel Xeon)."]}}